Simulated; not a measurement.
{"formula": "C15H6BrNO3", "space_group": "P-1", "property": "band gap", "method": {"name": "HSE06, without phonons or spin–orbit coupling, but for the values that name the coupling", "program": "dft", "known_error": ""}, "notes": ["HSE06's band edges were sought on its k-mesh, at points where the ground state's bands lie at or near their edges, and where its own levels pointed to a narrower gap. So a place that symmetry doesn't fix is usually taken from those bands, and is only rough.", "Coordinates of k are in the reciprocal axes of the conventional cell."], "values": {"band_gap_eV": 2.23, "gap_type": "indirect", "valence_top_at": "Γ", "conduction_bottom_at": "zone-boundary point k = (0.5, 0.5, 0)", "least_direct_gap_eV": 2.68, "least_direct_gap_at": "near k = (0.1, 0.18, 0.17)", "band_gap_with_spin_orbit_eV": 2.23}, "structure": {"cell": {"a": 5.694, "b": 8.803, "c": 12.822, "alpha": 69.47, "beta": 77.56, "gamma": 78.84}, "sites": [["C", "2i", 0.0351, 0.2481, 0.3324], ["C", "2i", 0.0578, 0.268, 0.1372], ["C", "2i", 0.0824, 0.2895, 0.9337], ["C", "2i", 0.0952, 0.7716, 0.2317], ["C", "2i", 0.1053, 0.3127, 0.7394], ["C", "2i", 0.1165, 0.7981, 0.0364], ["C", "2i", 0.1338, 0.8263, 0.8311], ["C", "2i", 0.1456, 0.3066, 0.219], ["C", "2i", 0.1498, 0.8469, 0.6357], ["C", "2i", 0.1694, 0.3296, 0.0192], ["C", "2i", 0.1941, 0.3439, 0.8214], ["C", "2i", 0.2052, 0.8278, 0.1197], ["C", "2i", 0.2335, 0.8591, 0.9178], ["C", "2i", 0.2351, 0.8856, 0.7172], ["C", "2i", 0.4218, 0.9882, 0.6767], ["H", "2i", 0.1656, 0.7949, 0.296], ["H", "2i", 0.1928, 0.3549, 0.6524], ["H", "2i", 0.231, 0.8911, 0.5477], ["H", "2i", 0.3482, 0.4109, 0.8], ["H", "2i", 0.3588, 0.8956, 0.0961], ["H", "2i", 0.3737, 0.4277, 0.1087], ["O", "2i", 0.3254, 0.3945, 0.1929], ["O", "2i", 0.3322, 0.4186, 0.9911], ["O", "2i", 0.4097, 0.9334, 0.8905], ["N", "2i", 0.4319, 0.9249, 0.3685], ["Br", "2i", 0.1528, 0.2968, 0.4418]], "relaxed_in": "r²SCAN+rVV10", "starting_structure": "a measured one from the Crystallography Open Database"}, "ground_state": {"method": "r²SCAN+rVV10", "program": "dft", "energy_above_hull_meV_per_atom": 308, "band_gap_eV": 1.57, "magnetic_order": "none"}, "notes_on_the_results": {"notes": ["Spin–orbit coupling doesn't change the gap in r²SCAN on this structure, and so is taken not to change HSE06's."]}, "run_times": {"this_property": ["HSE06 single point with band energies (52 atoms, 24 k-points, bands at 6 k-points): 42 s on 32 vCPUs (Intel Xeon).", "r²SCAN single point, 2 runs (52 atoms): 13 s (24 k-points) and 27 s (80 k-points) on 16 vCPUs (Intel Xeon).", "r²SCAN single point with band energies, 3 runs (52 atoms, 24 k-points): from 13 s (bands at 81 k-points) to 57 s (bands at 67 k-points) on 16 vCPUs, summing to 90 s.", "r²SCAN+SOC single point with band energies (52 atoms, 24 k-points, with a search for the band edges over many further k-points): 33 s on 16 vCPUs (Intel Xeon).", "Together these used 66 vCPU-minutes.", "Of these, the runs added for a study of the band edges with spin–orbit coupling (methods run: r²SCAN, r²SCAN+SOC) used 43 vCPU-minutes.", "A calculation may also rest on runs that weren't added for it."]}}